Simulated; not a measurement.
{"formula": "C4S3Cl4", "space_group": "P-1", "property": "spin–orbit splittings at the band edges", "method": {"name": "r²SCAN with spin–orbit coupling", "program": "dft", "known_error": "In our tests on 11 semiconductors with no atom heavier than tellurium, r²SCAN's split-off energies were typically 5% under the measured ones (in Carrier and Wei, arXiv:cond-mat/0403409), while its gaps are usually too narrow, and its spin splittings have had only one test against measurement (Sakano et al., arXiv:1205.3005)."}, "notes": ["The bands, and so the gap, were made self-consistent with spin–orbit coupling, with no atom moved.", "The crystal has an inversion, which with time reversal keeps every level twofold, so no band's spins are split.", "Coordinates of k are in the reciprocal axes of the conventional cell."], "caution": "The crystal's structure or ground state is in some doubt; see the notes after the results.", "values": {"r²SCAN_gap_without_the_coupling_eV": 1.94, "r²SCAN_gap_with_the_coupling_eV": 1.94, "valence_top_at": "zone-boundary point k = (0, 0.5, −0.5)", "conduction_bottom_at": "near k = (−0.13, 0.04, 0.33)", "valence_spin_splitting_meV": 0, "valence_spin_splitting_coefficient_α_eV_Å": 0, "conduction_spin_splitting_meV": 0, "conduction_spin_splitting_coefficient_α_eV_Å": 0}, "structure": {"cell": {"a": 7.455, "b": 7.835, "c": 8.564, "alpha": 109.25, "beta": 103.42, "gamma": 97.31}, "sites": [["C", "2i", 0.159, 0.3276, 0.3608], ["C", "2i", 0.1888, 0.3925, 0.5457], ["C", "2i", 0.2251, 0.4669, 0.31], ["C", "2i", 0.2763, 0.5778, 0.625], ["S", "2i", 0.0439, 0.1076, 0.2143], ["S", "2i", 0.1161, 0.2569, 0.653], ["S", "2i", 0.3228, 0.6763, 0.4815], ["Cl", "2i", 0.2174, 0.4519, 0.107], ["Cl", "2i", 0.2589, 0.9644, 0.2298], ["Cl", "2i", 0.3362, 0.7108, 0.8382], ["Cl", "2i", 0.3573, 0.1628, 0.728]], "relaxed_in": "r²SCAN+rVV10", "starting_structure": "a measured one from the Crystallography Open Database"}, "ground_state": {"method": "r²SCAN+rVV10", "program": "dft", "energy_above_hull_meV_per_atom": 218, "magnetic_order": "none"}, "notes_on_the_results": {"notes": ["Without the coupling, neither edge is a threefold level that lies clear of the other bands, so no split-off energy is given.", "The remaining notes are on the crystal's structure and ground state.", "In our tests on crystals of molecules, so narrow a gap in r²SCAN+rVV10 was typically 25 to 40% narrower than HSE06's, which may itself be too narrow."]}, "run_times": {"this_property": ["r²SCAN single point (22 atoms, 3×3×3 k-mesh): 11 s on 4 vCPUs (AMD EPYC).", "r²SCAN single point (22 atoms, 96 k-points): 14 s on 16 vCPUs (AMD EPYC).", "r²SCAN single point with band energies, 3 runs (22 atoms, 3×3×3 k-mesh): from 11 s (bands at 67 k-points) to 15 s (bands at 30 k-points) on 16 vCPUs (AMD EPYC), summing to 41 s.", "r²SCAN+SOC single point with band energies (22 atoms, 3×3×3 k-mesh, with a search for the band edges over many further k-points): 22 s on 16 vCPUs (AMD EPYC).", "Together these used 21 vCPU-minutes."]}}